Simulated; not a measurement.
{"formula": "EuCuSF", "space_group": "P4/nmm", "property": "electronic permittivity and Born charges", "method": {"name": "HSE06 perturbation theory, with the ions held, on the structure from r²SCAN, in its magnetic order", "program": "dft", "known_error": "In our tests of HSE06 on 15 magnetic insulators, beside four in which it gave no value or didn't finish, the electronic permittivity was typically 6% from the measured one, and no crystal's mean error was much over 10%, except in two compounds of Eu, whose values were 20 and 51% too high."}, "notes": ["The indices and the reflectance, at normal incidence, hold well below the gap and above the vibrations, and the polarisability is by Clausius and Mossotti's relation. A single permittivity is a mean over directions, and the single index and the reflectance follow from the mean electronic permittivity. The principal indices are listed lowest first, and the birefringence is their spread.", "Tensors have x along a and y in the plane of a and b, and a Born tensor is that of the atom at its site's listed position, with a row for each direction of the field.", "The structure's stability wasn't tested in HSE06.", "The remaining notes are on the crystal's structure and ground state.", "r²SCAN can make the volume of a compound of divalent Eu 5% too small.", "r²SCAN puts europium's filled 4f states too high, so the real gap may be much wider than r²SCAN's.", "r²SCAN can choose the wrong magnetic order, or give one to a crystal that really has none."], "caution": "Some of these results are doubtful; see the notes after them.", "values": {"electronic_permittivity": 5.21, "refractive_index": 2.28, "principal_refractive_indices": [2.093, 2.371, 2.371], "birefringence": 0.278, "reflectance_below_the_gap": 0.153, "electronic_polarisability_Å3_per_formula_unit": 9.11, "electronic_permittivity_tensor": [[5.62, 0, 0], [0, 5.62, 0], [0, 0, 4.38]], "born_charges_e": [{"site": "Eu", "mean": 2.88, "tensor": [[2.67, 0, 0], [0, 2.67, 0], [0, 0, 3.3]]}, {"site": "Cu", "mean": 0.8, "tensor": [[0.99, 0, 0], [0, 0.99, 0], [0, 0, 0.41]]}, {"site": "S", "mean": -1.99, "tensor": [[-2.3, 0, 0], [0, -2.3, 0], [0, 0, -1.37]]}, {"site": "F", "mean": -1.69, "tensor": [[-1.35, 0, 0], [0, -1.35, 0], [0, 0, -2.35]]}]}, "structure": {"origin_choice": 2, "cell": {"a": 3.897, "c": 8.602}, "sites": [["Eu", "2c", 0.25, 0.25, 0.3249], ["Cu", "2a", 0.75, 0.25, 0], ["S", "2c", 0.25, 0.25, 0.8359], ["F", "2b", 0.75, 0.25, 0.5]], "relaxed_in": "r²SCAN", "starting_structure": "a calculated one from the Materials Project"}, "ground_state": {"method": "r²SCAN", "program": "dft", "energy_above_hull_meV_per_atom": 61, "magnetic_order": "ferromagnetic", "kind_of_order_is_decided_in_this_method": false}, "notes_on_the_results": {"notes": ["Where the gap without exact exchange is narrow or closed, as it is here, HSE06's electronic permittivity can be far off.", "The remaining notes are on the crystal's structure and ground state.", "Going by its formulas, the lowest mixture of competing phases holds more trivalent Eu than the crystal does. r²SCAN binds that ion too weakly, and so puts the crystal too low against that mixture.", "The magnetic order is undecided, since the lowest states are too close to rank with confidence.", "The gap depends on the order: in r²SCAN and on the same k-points, another state, with opposed spins and no net moment, has a gap that is 0.15 eV wider."]}, "run_times": {"this_property": ["HSE06 single point (8 atoms, 64 k-points, spin-polarised): 49 s on 16 vCPUs (Intel Xeon).", "HSE06 DFPT permittivity and Born charges with their ground state (8 atoms, 64 k-points, further k-points of its own for the field's response, spin-polarised): 5.2 min on 32 vCPUs (Intel Xeon).", "Together these used 3.0 vCPU-hours."]}}